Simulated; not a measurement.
{"formula": "SrCu2O4", "space_group": "I4_1/a", "property": "point defect", "of": {"defect": "Y on Sr's site"}, "method": {"name": "HSE06 supercell at one k-point, with the atoms held where r²SCAN left them after a search in PBEsol, and corrected for its size", "program": "VASP 6.6.1, with our DFT code for the band gap and the permittivities, and pydefect 0.10.1 for the correction"}, "notes": ["Charges from +1 to −1 were calculated, in a supercell of 70 atoms whose images lie 9.5 Å apart. There, at one mean-value k-point, away from Γ, VASP relaxed ten defect structures with PBEsol, and then, with r²SCAN, the best at each charge that the defect held. A relaxation stops, often at its first step in the second functional, once it is predicted to gain under 4 meV more in the first or 8 meV in the second, and that gain is counted. One that runs out of steps may have up to 50 meV left. The size correction (after Kumagai and Oba) uses a static permittivity of 9.6 to 14.7 by axis.", "Only the nearest neighbours are listed, so longer bonds may be left out.", "The remaining notes are on the crystal's structure and ground state.", "In our tests on oxides and fluorides of Cu or Ag that is beyond divalent, the gap in r²SCAN was typically 45 to 65% narrower than HSE06's, which may itself be too wide."], "caution": "Some of these results are doubtful; see the notes after them.", "values": {"host_band_gap_eV": 2.31, "stable_charges": [1, 0], "further_charges_may_be_stable": true, "transition_levels": [{"charges": "+1/0", "above_valence_band_eV": 1.6, "below_conduction_band_eV": 0.71}]}, "structure": {"origin_choice": 2, "cell": {"a": 5.954, "c": 9.464}, "sites": [["Sr", "4a", 0, 0.25, 0.125], ["Cu", "8d", 0, 0, 0.5], ["O", "16f", 0.1426, 0.0103, 0.3283]], "relaxed_in": "r²SCAN", "starting_structure": "a calculated one, made by putting other elements into a structure from the Materials Project or the Crystallography Open Database and relaxing it with the learned potential PET-OMat"}, "ground_state": {"method": "r²SCAN", "program": "our DFT code", "energy_above_hull_meV_per_atom": 0, "magnetic_order": "none"}, "notes_on_the_results": {"notes": ["VASP then ran HSE06 on two of the defect's structures and on the perfect cell, with the atoms held. Those are the states that were stable in r²SCAN or might become so, and the hybrid hasn't tested any other charge. The valence-band top is the perfect cell's highest level, moved by r²SCAN's step from its k-point to the true top, and the gap of 2.3 eV is HSE06's by our DFT code.", "As the Fermi level rises through the gap, the defect's charge goes from +1 to 0. (+1/0) lies 1.60 eV above the valence-band top and 0.71 eV below the conduction-band bottom. No negative state was found to be stable in the gap (but no starting structure put a second electron into the first one's distortion).", "Counting from the valence-band top, the study from r²SCAN's energies, in the same gap, has (+1/0) at 2.00 eV. That study's energy at a charge of 0 isn't plain r²SCAN's, whose self-interaction tends to spread a carrier. The trapped electron's energy is taken from its orbital, as calculated in the same structure without that carrier. Not all of that study's levels are settled.", "At a charge of +1, it has 8 O at 2.40 Å, where Sr had 8 O at 2.54 to 2.60 Å. At a charge of 0, with one unpaired electron and 58% of the atoms' spin on one Cu, it has 8 O at 2.35 to 2.43 Å, where Sr had 8 O at 2.54 to 2.60 Å.", "With self-interaction taken out, the study in r²SCAN traps an electron 0.31 eV from the conduction-band bottom, at a charge of 0. Methods can differ by half an eV or more on such a carrier, even on one structure.", "At a charge of −1 the extra electrons spread widely from each of the search's usual starting structures that settled in PBEsol, whose conduction band lies too low. So four distorted starting structures were relaxed again at a k-point where that band lies 0.07 eV higher. None gave a settled structure with those electrons localised in the gap. A DX centre isn't ruled out."], "on_the_method": {"known_error": "Twenty donors' levels were 0.13 eV from measured ones on average, but the eight deeper than 0.1 eV were 0.3 off and the worst 1.2."}}, "run_times": {"this_property": ["Our DFT code, r²SCAN single point (14 atoms, 4×4×4 k-mesh): 5 s on 4 vCPUs (Intel Xeon 6975P-C).", "Our DFT code, HSE06 single point with band energies (14 atoms, 5×5×5 k-mesh, bands at 1 k-point): 53 s on 16 vCPUs (Intel Xeon).", "Our DFT code, r²SCAN single point with band energies (14 atoms, 5×5×5 k-mesh, bands at 4 k-points): 5 s on 4 vCPUs (AMD EPYC).", "Our DFT code, r²SCAN DFPT Γ-point phonons, permittivity and Born charges with their ground state (14 atoms, 128 k-points, further k-points of its own for the field's response): 48 s on 16 vCPUs (Intel Xeon).", "pydefect, finite-size charge corrections, 17 runs: 2 s each on 4 vCPUs (AMD EPYC), summing to 34 s.", "Its runs, timed or not, include those on the perfect crystal, and the semilocal search for the defect's structures."]}}